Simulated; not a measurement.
{"formula": "Y4GaPS2", "space_group": "P2/m", "property": "optical response and colour of a metal", "method": {"name": "r²SCAN", "program": "dft", "known_error": "In our tests on 21 metals, its reflectance near 633 nm missed the measured one by 4 percentage points in the median, but by 19 to 28 in copper, TiN and AuAl₂, and in an earlier test by 38 in VN."}, "notes": ["The spectrum is that of independent particles, without local fields or spin–orbit coupling. The free electrons' damping isn't calculated, but taken as 0.1 eV. The transitions between bands are smeared by 0.1 eV, and their lifetimes, which would smooth peaks and dips, are left out.", "A reflectance is a flat surface's at normal incidence, and the colour is that of its mirror reflection in daylight. They and ε are means over polarisations. The film is free-standing and has that mean ε, and the sunlight is AM1.5G. The sphere is far smaller than the wavelength, and a value for a range is a mean over photon energy.", "The lowest plasmon is taken as the first energy at which ε₁ rises through zero with an ε₂ under 2, or under 5 if that zero is sharp. The strongest peak of energy loss can lie far higher. Over 8 eV ε₁ often grazes zero, so the plasmon can be many eV wide, and another zero could have counted. Its energy hasn't been tested against measurement."], "structure": {"cell": {"a": 7.002, "b": 3.939, "c": 7.003, "beta": 108.89}, "sites": [["Y", "2m", 0.2533, 0, 0.7572], ["Y", "2n", 0.2551, 0.5, 0.2515], ["Ga", "1a", 0, 0, 0], ["P", "1e", 0.5, 0.5, 0], ["S", "1f", 0, 0.5, 0.5], ["S", "1g", 0.5, 0, 0.5]], "relaxed_in": "r²SCAN", "starting_structure": "a calculated one from the Alexandria database"}, "values": {"unscreened_plasma_energy_of_free_electrons_eV": 2.6, "least_unscreened_plasma_energy_over_polarisations_eV": 2.52, "polarisation_of_plasmon_and_onset": "none, as they are those of the mean ε", "lowest_plasmon_eV": 16.44, "interband_onset_eV": null, "reflectance_percent": {"450 nm": 31, "550 nm": 33, "633 nm": 35, "650 nm": 36}, "permittivity_at_633_nm": {"ε1": 2.5, "ε2": 8.6}, "interband_ε2": {"0.5 eV": 23, "0.75 eV": 27, "1 eV": 21, "1.25 eV": 16, "1.5 eV": 12, "2 eV": 8.5, "3 eV": 7.7, "5 eV": 6.6}, "colour_CIELAB": {"L*": 64, "a*": 2, "b*": 3, "C*": 4}, "sunlight_absorbed_by_an_opaque_piece_percent": 58, "daylight_through_a_10_nm_film_percent": 47, "width_of_hyperbolic_range_eV": 0.0, "absorption_of_a_small_sphere_in_water_um2_per_um3": {"400 to 700 nm": 20, "700 to 1350 nm": 9.7}, "mean_interband_ε2_from_800_to_2500_nm": 20}, "ground_state": {"method": "r²SCAN", "program": "dft", "energy_above_hull_meV_per_atom": 58, "magnetic_order": "none"}, "notes_on_the_results": {"notes": ["The free electrons' plasma energy is 2.60 eV (2.8 at 12° from a, 2.5 at 31° from c and 2.5 along b). The mean ε₁ first rises through zero at 0.46 eV, but with an ε₂ of 29 that is too damped to count as a plasmon. The lowest zero that is sharp, or has little loss, is the plasmon at 16.44 eV.", "Up to 8 eV, the mean ε₂ of the transitions between bands has local peaks of 28 at 0.7 eV and 7.0 at 7.0 eV. It is already over 1 at 0.3 eV, the lowest energy that is looked at, so no onset is given. A clear window, in which it stays under 1 just above the plasmon, is looked for only where the plasmon lies under 5 eV.", "The absorption of a small sphere of it in water has no strong, clear peak between 0.5 and 5 eV, but rises to 42 μm² per μm³ by 5 eV. The sphere's plasmon needs ε₁ near −3.5 and a small ε₂.", "From 0.39 eV to 1.80 eV, ε₁ is negative for one polarisation and positive for another, and that is the widest of several such stretches. But to count as hyperbolic it has to be larger in size than ε₂ in both, and no such range is 0.05 eV wide. Within that stretch it comes nearest at 0.47 eV, where ε is −11 + 36i at 28° from a and 10 + 31i along b."]}, "run_times": {"this_property": ["r²SCAN single point with independent-particle optics (8 atoms, 324 k-points, 110 bands, k·p interpolation between the k-points): 1.9 min on 4 vCPUs (AMD EPYC)."]}}